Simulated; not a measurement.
{"material": "amorphous Si₇₁Al₂₃B₆ oxide", "nominal_atomic_percent": {"Al": 8.06, "B": 2.1, "O": 64.97, "Si": 24.87}, "how_its_cells_were_made": "The learned potential PET-MAD-S 1.6 cooled 6 melts of about 100 atoms (starting temperature 4200 to 4500 K) at 120 K/ps, with its pressure corrected to DFT's, to 45% of their starting temperature, and then to 300 K in a few ps. VASP, in r²SCAN+rVV10 without spin, then relaxed each glass's atoms and volume at 0 K. Springs kept the hot anions from pairing. So fast a quench leaves more disorder than a real glass has, and the composition may really crystallise or unmix.", "cell": "Number 2 of 6. One cell's values scatter about the glass's.", "atoms_in_the_cell": {"Al": 8, "B": 2, "O": 65, "Si": 25}, "structure": {"method": "A learned potential's quench, last relaxed in r²SCAN+rVV10 by our DFT code.", "cubic_cell_side_angstrom": 11.069, "positions_angstrom": {"Al": [[10.2, 3.13, 3.7], [9.87, 10.71, 7.52], [9.34, 2.77, 6.51], [9.48, 8.0, 8.88], [1.73, 3.3, 2.77], [3.72, 9.67, 2.03], [6.25, 10.83, 0.2], [5.12, 6.96, 1.84]], "B": [[5.97, 5.22, 3.81], [8.58, 1.57, 9.03]], "O": [[9.34, 3.31, 2.19], [1.37, 0.01, 5.02], [10.33, 10.4, 0.66], [4.31, 5.91, 8.49], [9.38, 1.29, 7.92], [9.53, 3.61, 10.5], [3.14, 2.95, 3.68], [2.89, 9.98, 7.06], [5.86, 3.55, 10.56], [7.67, 4.9, 0.77], [6.79, 5.56, 9.33], [5.68, 3.85, 7.62], [7.29, 10.5, 7.23], [0.76, 8.97, 2.32], [9.68, 7.73, 10.6], [6.2, 6.32, 6.83], [9.03, 8.95, 2.41], [2.46, 5.54, 10.13], [10.69, 7.73, 7.7], [10.38, 10.87, 3.34], [10.77, 5.7, 9.6], [7.27, 5.63, 3.99], [7.85, 9.75, 0.19], [9.27, 4.0, 4.98], [10.29, 1.81, 5.13], [0.49, 10.68, 7.45], [3.26, 7.96, 1.87], [5.41, 1.46, 3.48], [3.13, 10.76, 9.58], [4.84, 1.14, 0.2], [0.61, 1.94, 3.13], [4.74, 3.26, 1.74], [0.92, 3.44, 9.68], [3.07, 8.15, 9.21], [5.52, 1.25, 7.56], [1.2, 8.54, 5.85], [8.87, 0.96, 10.26], [2.69, 10.89, 1.26], [5.3, 6.02, 0.41], [5.64, 3.93, 4.14], [7.51, 2.37, 8.9], [4.66, 10.02, 3.4], [10.05, 3.78, 7.81], [7.61, 2.53, 6.34], [4.76, 9.83, 0.46], [5.05, 9.6, 8.16], [1.74, 3.97, 1.17], [7.95, 7.8, 8.15], [7.29, 8.4, 5.63], [1.39, 6.61, 3.13], [10.16, 5.54, 1.08], [1.01, 7.15, 0.5], [6.5, 0.01, 9.63], [9.34, 10.14, 5.95], [9.82, 6.21, 3.75], [0.54, 4.29, 3.71], [6.45, 8.11, 1.89], [8.68, 6.23, 6.15], [1.93, 6.52, 7.64], [3.31, 2.99, 10.47], [6.8, 10.72, 2.04], [5.05, 6.05, 3.27], [0.52, 6.09, 5.63], [9.53, 9.83, 9.1], [7.03, 10.73, 4.58]], "Si": [[4.68, 2.81, 0.21], [1.6, 7.63, 1.92], [9.17, 4.26, 0.9], [7.59, 9.18, 1.75], [1.44, 10.08, 6.33], [3.47, 9.55, 8.49], [6.42, 5.06, 10.83], [6.03, 10.88, 8.14], [2.07, 4.04, 10.65], [10.54, 4.09, 9.3], [0.31, 5.87, 4.06], [4.69, 2.91, 3.32], [5.91, 11.02, 3.49], [9.22, 10.48, 10.56], [10.67, 6.54, 11.0], [10.44, 9.79, 2.17], [8.69, 5.51, 4.72], [2.91, 6.52, 8.91], [5.76, 5.4, 8.07], [7.76, 9.93, 5.79], [0.2, 0.8, 4.25], [7.53, 7.22, 6.73], [0.78, 7.23, 6.75], [6.57, 2.52, 7.54], [3.65, 11.02, 11.05]]}}, "density": {"method": "The volume that VASP's r²SCAN+rVV10 gave after the learned potential's quench.", "known_error": "It was 4% from the measured density (root mean square) in 45 oxide glasses and dense films.", "g_per_cm3": 2.42}, "thermal_conductivity": {"method": "Calculated by the harmonic theory of Allen and Feldman, in r²SCAN+rVV10 without spin, by our plane-wave PAW DFT code. That relaxed the cell's atoms again at its volume, to 0.003 eV/Å, and found its force constants by perturbation theory, at 500 eV and Γ. They were interpolated to 4×4×4 wavevectors, with the long-ranged forces of the Born charges. A mode's diffusivity sums its couplings to the others by the heat flux, and we gave that sum's delta function a Gaussian's standard deviation of 1.5 meV, which is four spacings of the lower half of the modes. The modes have Bose–Einstein statistics, and the structure is frozen at every temperature. Anharmonicity, the long free paths of sound waves, any electrons' heat and a film's interfaces are left out.", "known_error": "It usually reads low, and it failed its check on films. For about 55 bulk oxide glasses at room temperature, it gave a median 0.8 of the measured value, and 0.65 to 1.1 for eight in ten. About a quarter of those were measured as diffusivities, which we multiplied by our own heat capacities. For 19 oxide and nitride films the median was 0.8 too, but that range was 0.5 to 1.6, and it predicted the changes between one laboratory's films no better than assuming none. In–Zn and In–Ga–Zn oxides read 0.45 to 0.75, and no oxide of Hf or Zr could be checked. Other temperatures are nearly unchecked, and the cold values can be much lower still, as Si₃N₄'s was at 100 K.", "at_300_k_w_per_m_k": 0.911, "along_x_y_and_z_at_300_k_w_per_m_k": [0.851, 0.999, 0.882], "by_temperature_w_per_m_k": {"100 K": 0.434, "150 K": 0.615, "200 K": 0.744, "250 K": 0.839, "300 K": 0.911, "400 K": 1.01, "500 K": 1.07, "600 K": 1.11}}, "dielectric_response": {"method": "Perturbation theory in r²SCAN+rVV10 by our DFT code, on a shifted 2×2×2 mesh, with the ions' part from the harmonic modes at Γ. One soft mode can dominate that part in a cell.", "known_error": "These weren't themselves checked against measurements. In 356 oxide cells both constants were a median 2% above those of a method in VASP, whose static constant erred by about 25% against measured oxides. That one was 1.6 to 1.8 times too high for five of nine films with much La or Zr, and only 0.4 to 0.6 of the four highest measured constants, those of Nb₂O₅, SrTa₂O₆, LaLuO₃ and a bismuth borate.", "electronic_dielectric_constant": 2.3, "static_dielectric_constant": 4.58, "mean_born_charges_e": {"Al": 2.72, "B": 2.21, "O": -1.63, "Si": 3.2}}, "run_times": ["r²SCAN+rVV10 relaxation, perturbation theory with a field and Allen–Feldman sums in our DFT code (100 atoms): 366 s on 16 vCPUs (AMD EPYC)."]}